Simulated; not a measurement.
{"formula": "CsEu2I5", "space_group": "P2_1/c", "property": "relaxed structure and formation energy", "method": {"name": "r²SCAN+rVV10", "program": "our DFT code"}, "notes": ["A learned potential took the relaxation's first steps, and DFT finished it. No distortion of lower symmetry was looked for, except any that an order of spins or orbitals brings, so the crystal may be unstable against one.", "The values with spin–orbit coupling rest on a further run, with no atom moved and the spins started along c. All the others leave it out. In our tests on six compounds, our DFT code and VASP differed by 0.01 eV per atom on average in the coupling's effect on the formation energy.", "The hull is built from a list of measured and predicted phases of these elements, in the same method. Most of those were relaxed by a learned potential and then loosely by DFT, which in a few left the potential's cell as it was.", "A label such as Eu1 counts that element's sites, in the structure's order.", "The formation energy is relative to bcc Cs, distorted bcc Eu (antiferromagnetic in r²SCAN+rVV10) and solid I₂.", "Our list of phases has no other structure of this formula, so none was compared.", "r²SCAN can make the volume of a compound of divalent Eu 5% too small.", "With spin–orbit coupling a gap in r²SCAN+rVV10 is usually too narrow, so it needn't be nearer the real one than the gap without.", "r²SCAN+rVV10 can choose the wrong magnetic order, or give one to a crystal that really has none."], "caution": "Some of these results are doubtful; see the notes after them.", "structure": {"cell": {"a": 10.152, "b": 9.023, "c": 14.123, "beta": 90.41}, "sites": [["Cs", "4e", 0.0071, 0.0612, 0.3326], ["Eu", "4e", 0.2547, 0.5761, 0.4926], ["Eu", "4e", 0.4983, 0.5328, 0.1802], ["I", "4e", 0.0398, 0.1789, 0.0728], ["I", "4e", 0.2779, 0.6842, 0.7178], ["I", "4e", 0.2863, 0.1568, 0.8142], ["I", "4e", 0.291, 0.5439, 0.9975], ["I", "4e", 0.4562, 0.1642, 0.0958]], "relaxed_in": "r²SCAN+rVV10", "before_relaxation": {"source": "a calculated one from the Materials Project", "space_group": "P2_1/c", "cell": {"a": 10.25, "b": 9.134, "c": 14.387, "beta": 90.42}, "sites": [["Cs", "4e", 0.0073, 0.0583, 0.333], ["Eu", "4e", 0.2559, 0.5737, 0.4933], ["Eu", "4e", 0.497, 0.5277, 0.1804], ["I", "4e", 0.0375, 0.1751, 0.0747], ["I", "4e", 0.2803, 0.6867, 0.7158], ["I", "4e", 0.2885, 0.1592, 0.8167], ["I", "4e", 0.2931, 0.5461, 0.9965], ["I", "4e", 0.4571, 0.1622, 0.0984]]}}, "values": {"formation_energy_eV_per_atom": -1.868, "energy_above_hull_meV_per_atom": 0, "cohesive_energy_eV_per_atom": 3.47, "band_gap_eV": 1.46, "gap_is_direct": true, "least_direct_gap_eV": 1.46, "density_g_per_cm3": 5.5, "volume_Å3_per_atom": 40.42, "magnetic_order": "ferromagnetic", "kind_of_order_is_decided_in_this_method": false, "net_moment_μB_per_formula_unit": 14.0, "formation_energy_with_spin_orbit_eV_per_atom": -1.847, "band_gap_with_spin_orbit_eV": 1.14, "dimensions_of_bonding": 3, "is_polar": false, "nearest_neighbours_Å": {"Eu–I": 3.26, "Cs–I": 3.73}, "neighbours": {"Cs": "9 I at 3.73 to 4.14 Å", "Eu1": "7 I at 3.26 to 3.45 Å", "Eu2": "8 I at 3.32 to 3.56 Å", "I1": "2 Eu at 3.26 and 3.37 Å (108° apart) and 3 Cs (1 at 3.73, 1 at 3.84 and 1 at 4.14 Å)", "I2 and I4": "3 Eu at 3.32 to 3.45 Å and 2 Cs at 3.76 to 3.89 Å", "I3": "3 Eu (1 at 3.30, 1 at 3.35 and 1 at 3.55 Å) and 2 Cs at 3.82 and 4.12 Å", "I5": "4 Eu at 3.30 to 3.56 Å"}, "lowest_mixture_of_other_formulas": [{"formula": "CsEuI3", "space_group": "Cmcm", "share_of_atoms": 0.625, "formation_energy_eV_per_atom": -1.855, "structure_is_by_analogy": true}, {"formula": "EuI2", "space_group": "Pnma", "share_of_atoms": 0.375, "formation_energy_eV_per_atom": -1.856, "structure_is_from": "the Materials Project"}], "energy_above_that_mixture_meV_per_atom": -13}, "notes_on_the_results": {"notes": ["Through its 7 I, Eu1 shares edges with 6 Eu, and corners with 2 Eu. Through its 8 I, Eu2 shares faces with 2 Eu, edges with 5 Eu, and corners with 2 Eu. That count leaves out Cs.", "The relaxed crystal is itself among the listed phases, one from the Materials Project, and the Materials Project or the COD lists a sample in its space group.", "The magnetic order is undecided, since the lowest states are too close to rank with confidence.", "The gap depends on the order: in r²SCAN+rVV10 and on the same k-points, another state, with opposed spins and no net moment, has a gap that is 0.06 eV wider.", "The band gap is direct, at Γ. Both edges of the gap belong to the majority spin. The valence bands are as high at the zone-boundary point k = (0, 0.5, 0.5), to within 0.01 eV. r²SCAN puts europium's filled 4f states too high, so the real gap may be much wider than r²SCAN's. Here k is in the reciprocal axes of the conventional cell.", "Its band edges weren't searched for again with spin–orbit coupling, so its gap with that may be too wide."], "on_the_method": {"known_error": "On compounds with a large volume per atom in our tests, it missed measured formation enthalpies by 0.06 eV per atom and volumes by 1.7% on average. Its competing phases and elements may have used any of our builds. Put on one zero, their energies agreed within 0.13 meV per atom in nine of ten, but about one magnetic run in fifty ended in another state."}}, "run_times": {"relaxation_and_ground_state": ["The learned potential PET-OMat, first guess at the structure, which DFT may not use (32 atoms): 13 s on 4 vCPUs (Intel Xeon).", "Our DFT code, r²SCAN+rVV10 single point, 52 runs (spin-polarised): from 13 s to 48 s (both of those: 32 atoms, 8 k-points, light settings) on 16 vCPUs, summing to 22 min.", "Our DFT code, r²SCAN+rVV10 relaxation, 5 runs (spin-polarised): from 36 s (32 atoms, 8 k-points, 5 steps) to 4.6 min (32 atoms, 36 k-points, 2 steps) on 16 vCPUs, summing to 10 min.", "Our DFT code, r²SCAN+rVV10 single point with band energies, 3 runs (32 atoms, spin-polarised): from 43 s (8 k-points, bands at 11 k-points) to 2.0 min (36 k-points, bands at 20 k-points) on 16 vCPUs, summing to 4.5 min.", "Our DFT code, r²SCAN+rVV10+SOC single point with band energies (32 atoms, 8 k-points, bands at 11 k-points): 2.6 min on 16 vCPUs (Intel Xeon).", "Together these used 11 vCPU-hours."]}}